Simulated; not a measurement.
{"material": "amorphous SiO₂/largely crystalline HfO₂ with an oxide layer of 75% Zr and 25% Lu", "family": "dipole layers between amorphous silica and largely crystalline hafnia", "design": {"dopant": "Zr", "codopant": "Lu", "share": 25}, "added_cations_1e14_per_cm2": {"Lu": 1.81, "Zr": 5.44}, "method": "Learned potentials made this structure. NEP89 quenched the two films, and PET-MAD relaxed them, and then, with every mass set to 25 u, melted the middle of the stack at 5000 K, held it at 3200 K for 4.5 ps, cooled it to 1400 K in 9 ps and then to 100 K, and relaxed it. r²SCAN at 500 eV (PAW, Γ point, dipole correction) then relaxed it for up to 12 steps, towards 0.12 eV/Å. Atoms tagged 0 stayed where the potentials put them, and those tagged 2 moved as one body. The undoped stacks' and crystalline oxides' values were calculated beforehand in the DFT code, with the same PAW files. A threshold shift is the vacuum step of a blank, which is the same stack with a layer of HfO₂, less this stack's.", "check_against_measurements": "This method missed its check: for six elements, differences between mean shifts were 0.32 V off, where 0.25 was allowed and predicting no change gives 0.44. That supports a large change's direction, and not its size. The other quantities are unchecked. No measured shift was compared for Lu. No measured shift was compared for Zr.", "limits": "There is no silicon channel, gate metal or fixed charge, and the layer was put at the interface by hand. The potentials have no explicit long-range electrostatics. PET-MAD's energies favour large dipoles more than r²SCAN's do, so it probably exaggerates differences between layers. The slab's free faces can set its gap. The melt's height is fixed by an assumed volume for each oxide, which the added thickness mostly repeats.", "note": "This is one small glass. Its step scatters from glass to glass by 0.6 to 1.2 V, depending on the layer, so only the mean of many is a prediction. A state's shares are as the DFT code divides it among the atoms, and another division would give other shares.", "zero_of_the_shifts": "The blank only adds HfO₂ to HfO₂, which should shift nothing, yet its vacuum step lies 0.26 ± 0.05 V from that of the stack with no layer, for an unknown cause. So the zero of these shifts is unsure by about that much, and those from the blank were mostly more negative than the measured ones. This layer's mean shift is negative from the blank and positive from the stack with no layer, so the calculation doesn't show which way it moves a threshold.", "threshold_shift_of_all_cells_V": {"mean": -0.093, "standard_error": 0.061, "cells": 127, "mean_from_the_stack_with_no_layer": 0.165}, "r2SCAN": {"vacuum_step_hafnia_less_silica_eV": -1.594, "slab_gap_eV": 3.994, "highest_filled_state_shares": {"O": 0.92, "Si": 0.0, "Hf": 0.02, "Zr": 0.01, "Lu": 0.04}, "lowest_empty_state_shares": {"O": 0.35, "Si": 0.02, "Hf": 0.04, "Zr": 0.58, "Lu": 0.01}, "threshold_shift_V": -0.301, "largest_force_left_eV_per_angstrom": 0.109, "dopants": {"Lu": {"effective_coordination_number": 5.17, "oxygen_bond_angstrom": 2.222, "share_of_its_oxygens_on_Si": 0.36, "share_of_its_oxygens_on_Hf": 0.55}, "Zr": {"effective_coordination_number": 5.13, "oxygen_bond_angstrom": 2.072, "share_of_its_oxygens_on_Si": 0.52, "share_of_its_oxygens_on_Hf": 0.48}}, "Si_O_Si_bridges": 40, "oxygens_on_one_Si": 16, "O_O_bonds": 0}, "structure_from_the_learned_potentials": {"cell_angstrom": [10.5, 10.5, 29.0], "elements": "O O O O Si Si O Si Si Si Si O O Si O O O O Si O O O Si O O O Si Si O Si Si Si Si O O O O Si O O O Si O Si O O O O Si O O O O O O Si Si O Si O O O O O Si O O O O Si O O Hf O O O O O O O O O O O O O O Hf O Hf O Hf O O Hf O O O O O Hf Hf O Hf O O O O O Hf O Hf Hf Hf O Hf O Hf O Hf O O O O O O Hf Hf Hf O Hf O O O Hf Hf Hf O O O O Hf Hf O O O O Zr O O O Zr Lu Zr O O O O O O Lu Zr O Zr O Zr O", "tags": "11100110101111110100100100100100010101110111101110000011010011101010010111211112112221122211221212112121222222211222121212121112221211212112111211111111111111111111111", "positions_angstrom": [[1.099, 5.716, 11.068], [8.385, 0.022, 15.388], [0.948, 6.129, 13.712], [1.158, 9.436, 7.227], [10.282, 9.322, 8.034], [1.633, 6.581, 15.172], [3.628, 10.34, 14.573], [3.871, 9.848, 6.542], [0.137, 6.203, 12.28], [7.702, 5.45, 6.493], [3.498, 0.374, 9.367], [4.557, 7.03, 10.882], [5.583, 4.86, 15.078], [8.171, 1.529, 14.837], [5.682, 10.161, 12.918], [9.17, 5.409, 12.295], [6.388, 6.367, 6.294], [1.992, 0.932, 9.743], [8.786, 3.986, 8.886], [4.925, 8.612, 6.372], [10.298, 4.473, 9.138], [4.45, 1.598, 8.863], [5.206, 7.167, 7.055], [7.584, 1.155, 11.645], [5.641, 7.363, 8.62], [8.546, 9.056, 5.454], [4.554, 6.902, 12.487], [4.771, 2.083, 7.35], [7.656, 3.997, 5.759], [1.23, 4.658, 9.848], [1.164, 9.407, 5.616], [3.706, 4.853, 7.95], [9.131, 0.048, 5.857], [4.848, 4.963, 9.147], [3.899, 6.18, 7.014], [8.151, 3.762, 10.37], [9.299, 10.493, 7.486], [7.782, 4.886, 11.503], [3.66, 8.125, 13.147], [4.098, 5.368, 12.78], [9.624, 7.906, 7.573], [0.042, 9.09, 11.25], [5.658, 7.287, 15.784], [9.148, 1.097, 12.079], [4.076, 10.252, 10.724], [0.422, 7.996, 5.208], [1.786, 3.349, 10.59], [6.926, 5.983, 10.633], [5.538, 6.293, 9.826], [3.931, 3.467, 7.118], [6.352, 2.299, 7.218], [4.395, 0.877, 6.307], [0.125, 0.099, 5.15], [2.744, 9.601, 5.357], [0.743, 0.307, 14.461], [1.407, 1.844, 10.96], [9.46, 7.758, 5.937], [10.143, 7.653, 11.818], [7.792, 2.586, 6.564], [8.871, 6.288, 5.717], [5.966, 7.334, 13.197], [10.274, 1.769, 11.108], [1.458, 8.172, 15.312], [8.246, 1.367, 5.574], [6.268, 1.145, 12.609], [8.867, 2.793, 7.775], [1.556, 9.362, 11.683], [2.251, 5.004, 8.649], [7.91, 5.144, 8.099], [4.77, 5.908, 16.009], [3.472, 9.816, 8.13], [10.372, 9.305, 9.648], [4.221, 1.169, 16.126], [3.674, 2.6, 14.609], [1.451, 9.485, 23.847], [8.864, 7.832, 14.581], [0.219, 5.772, 19.538], [0.847, 5.89, 16.476], [5.997, 8.063, 18.579], [6.693, 5.987, 23.85], [3.53, 9.481, 20.165], [5.543, 2.773, 19.572], [1.765, 7.735, 22.03], [9.508, 9.49, 23.797], [9.505, 5.994, 23.805], [8.352, 2.664, 15.975], [0.314, 2.582, 20.059], [5.546, 0.737, 23.419], [4.296, 4.244, 21.837], [8.137, 5.99, 22.328], [6.203, 0.38, 18.938], [1.735, 9.435, 17.859], [4.295, 0.737, 21.832], [7.021, 4.239, 22.034], [9.569, 7.642, 19.715], [7.02, 0.738, 22.034], [5.63, 5.886, 19.911], [4.251, 5.997, 23.795], [8.298, 6.018, 20.155], [2.691, 4.276, 18.331], [5.549, 4.239, 23.422], [4.457, 0.797, 19.694], [7.019, 7.739, 22.037], [4.348, 4.362, 19.618], [1.768, 0.737, 22.03], [9.548, 0.738, 21.844], [9.507, 2.488, 23.799], [6.694, 9.489, 23.85], [1.766, 4.241, 22.024], [2.883, 9.486, 22.314], [4.252, 9.49, 23.787], [9.64, 0.829, 19.747], [10.115, 9.266, 15.114], [0.303, 0.737, 23.425], [9.547, 4.241, 21.845], [5.545, 7.738, 23.423], [3.21, 6.108, 15.489], [0.304, 4.238, 23.426], [1.013, 0.466, 18.967], [0.301, 7.736, 23.428], [8.76, 9.49, 20.16], [1.45, 5.983, 23.848], [8.441, 7.668, 18.069], [1.45, 2.49, 23.841], [3.084, 7.716, 18.0], [3.044, 6.069, 20.132], [7.042, 2.292, 18.248], [2.886, 5.988, 22.317], [8.136, 9.489, 22.326], [4.253, 2.489, 23.786], [1.681, 2.441, 18.507], [6.694, 2.488, 23.846], [5.679, 10.082, 16.135], [3.087, 2.41, 20.082], [8.138, 2.488, 22.325], [9.488, 4.132, 19.719], [2.885, 2.49, 22.312], [8.532, 0.89, 18.091], [8.282, 2.402, 20.204], [9.548, 7.735, 21.844], [8.146, 5.601, 16.27], [1.782, 6.126, 18.373], [4.388, 7.666, 19.637], [4.295, 7.737, 21.834], [9.189, 1.784, 13.551], [3.484, 0.39, 17.93], [0.908, 8.098, 19.086], [7.029, 6.185, 18.302], [0.038, 3.623, 17.907], [5.164, 2.206, 12.144], [2.118, 1.502, 12.399], [4.983, 3.743, 13.482], [7.307, 9.585, 17.585], [5.215, 8.968, 14.534], [9.541, 10.029, 12.123], [5.6, 2.297, 16.892], [7.908, 4.18, 18.369], [0.343, 3.574, 14.843], [5.033, 5.455, 17.563], [6.926, 4.486, 12.808], [7.452, 6.303, 14.388], [9.626, 4.257, 16.258], [2.092, 1.862, 16.532], [1.56, 2.062, 14.549], [6.683, 1.744, 14.124], [3.172, 10.09, 12.47], [10.476, 9.491, 17.02]]}, "structure_after_r2SCAN": {"cell_angstrom": [10.5, 10.5, 29.0], "elements": "O O O O Si Si O Si Si Si Si O O Si O O O O Si O O O Si O O O Si Si O Si Si Si Si O O O O Si O O O Si O Si O O O O Si O O O O O O Si Si O Si O O O O O Si O O O O Si O O Hf O O O O O O O O O O O O O O Hf O Hf O Hf O O Hf O O O O O Hf Hf O Hf O O O O O Hf O Hf Hf Hf O Hf O Hf O Hf O O O O O O Hf Hf Hf O Hf O O O Hf Hf Hf O O O O Hf Hf O O O O Zr O O O Zr Lu Zr O O O O O O Lu Zr O Zr O Zr O", "tags": "11100110101111110100100100100100010101110111101110000011010011101010010111211112112221122211221212112121222222211222121212121112221211212112111211111111111111111111111", "positions_angstrom": [[1.088, 5.657, 11.086], [8.252, -0.096, 15.062], [0.816, 6.218, 13.638], [1.158, 9.436, 7.227], [10.282, 9.322, 8.034], [1.524, 6.506, 15.104], [3.541, 10.125, 14.452], [3.871, 9.848, 6.542], [0.024, 6.154, 12.204], [7.702, 5.45, 6.493], [3.474, 0.381, 9.335], [4.466, 6.949, 10.8], [5.422, 4.671, 14.901], [8.048, 1.431, 14.589], [5.578, 10.007, 12.778], [9.098, 5.296, 12.269], [6.388, 6.367, 6.294], [1.937, 0.9, 9.61], [8.786, 3.986, 8.886], [4.925, 8.612, 6.372], [10.277, 4.512, 9.137], [4.45, 1.598, 8.863], [5.206, 7.167, 7.055], [7.493, 0.945, 11.454], [5.641, 7.363, 8.62], [8.546, 9.056, 5.454], [4.412, 6.74, 12.392], [4.771, 2.083, 7.35], [7.656, 3.997, 5.759], [1.218, 4.638, 9.835], [1.164, 9.407, 5.616], [3.706, 4.853, 7.95], [9.131, 0.048, 5.857], [4.871, 4.925, 9.114], [3.899, 6.18, 7.014], [8.118, 3.684, 10.331], [9.299, 10.493, 7.486], [7.722, 4.802, 11.444], [3.53, 7.944, 13.081], [3.967, 5.195, 12.619], [9.624, 7.906, 7.573], [-0.051, 8.97, 11.194], [5.541, 7.088, 15.651], [9.052, 0.971, 11.901], [3.97, 10.205, 10.692], [0.422, 7.996, 5.208], [1.684, 3.278, 10.546], [6.905, 5.944, 10.606], [5.526, 6.266, 9.792], [3.931, 3.467, 7.118], [6.352, 2.299, 7.218], [4.395, 0.877, 6.307], [0.125, 0.099, 5.15], [2.744, 9.601, 5.357], [0.67, 0.15, 14.363], [1.299, 1.754, 10.828], [9.46, 7.758, 5.937], [9.931, 7.516, 11.597], [7.792, 2.586, 6.564], [8.871, 6.288, 5.717], [5.836, 7.16, 13.08], [10.166, 1.623, 10.906], [1.398, 8.098, 15.421], [8.246, 1.367, 5.574], [6.156, 0.974, 12.396], [8.867, 2.793, 7.775], [1.46, 9.115, 11.669], [2.251, 5.004, 8.649], [7.91, 5.144, 8.099], [4.633, 5.722, 15.844], [3.472, 9.816, 8.13], [10.333, 9.328, 9.633], [4.11, 0.979, 15.945], [3.572, 2.392, 14.375], [1.34, 9.216, 23.601], [8.702, 7.671, 14.398], [0.11, 5.522, 19.373], [0.704, 5.734, 16.314], [5.897, 7.824, 18.4], [6.583, 5.718, 23.603], [3.431, 9.218, 19.95], [5.425, 2.526, 19.371], [1.655, 7.466, 21.784], [9.398, 9.221, 23.551], [9.394, 5.725, 23.558], [8.243, 2.503, 15.764], [0.201, 2.304, 19.827], [5.435, 0.468, 23.172], [4.185, 3.976, 21.591], [8.027, 5.722, 22.081], [6.087, 0.144, 18.731], [1.52, 9.12, 17.449], [4.185, 0.469, 21.586], [6.91, 3.97, 21.788], [9.45, 7.371, 19.476], [6.91, 0.47, 21.787], [5.518, 5.625, 19.707], [4.141, 5.728, 23.549], [8.178, 5.752, 19.922], [2.581, 4.024, 18.11], [5.439, 3.97, 23.175], [4.315, 0.522, 19.445], [6.909, 7.47, 21.79], [4.239, 4.108, 19.384], [1.658, 0.468, 21.784], [9.437, 0.47, 21.597], [9.397, 2.22, 23.552], [6.584, 9.22, 23.603], [1.655, 3.972, 21.778], [2.773, 9.218, 22.067], [4.142, 9.221, 23.54], [9.535, 0.562, 19.479], [9.883, 9.166, 14.901], [0.192, 0.468, 23.178], [9.436, 3.972, 21.598], [5.434, 7.469, 23.176], [3.076, 5.959, 15.332], [0.193, 3.969, 23.179], [0.847, 0.218, 18.582], [0.19, 7.467, 23.182], [8.63, 9.23, 19.889], [1.339, 5.715, 23.602], [8.319, 7.379, 17.858], [1.34, 2.222, 23.595], [2.962, 7.454, 17.79], [2.93, 5.812, 19.911], [6.917, 2.061, 18.052], [2.775, 5.72, 22.07], [8.025, 9.22, 22.08], [4.142, 2.221, 23.54], [1.564, 2.187, 18.283], [6.584, 2.22, 23.599], [5.632, 9.898, 15.968], [2.964, 2.13, 19.839], [8.027, 2.22, 22.078], [9.384, 3.867, 19.491], [2.774, 2.221, 22.065], [8.409, 0.683, 17.845], [8.175, 2.145, 19.965], [9.437, 7.467, 21.597], [8.004, 5.397, 16.088], [1.667, 5.864, 18.201], [4.265, 7.417, 19.401], [4.184, 7.468, 21.588], [9.087, 1.731, 13.334], [3.346, 0.112, 17.681], [0.748, 7.836, 18.75], [6.907, 5.925, 18.107], [-0.053, 3.411, 17.69], [5.078, 2.054, 11.915], [1.97, 1.334, 12.261], [4.87, 3.556, 13.294], [7.232, 9.328, 17.449], [5.151, 8.788, 14.396], [9.495, 9.924, 12.106], [5.473, 2.122, 16.695], [7.823, 3.929, 18.135], [0.24, 3.457, 14.647], [4.888, 5.23, 17.382], [6.833, 4.347, 12.699], [7.321, 6.101, 14.228], [9.512, 4.088, 16.078], [2.043, 1.715, 16.311], [1.447, 1.93, 14.37], [6.562, 1.64, 13.891], [3.054, 9.933, 12.405], [10.12, 9.26, 16.814]]}, "run_times": ["melt and quench of 2 cells with the learned potential PET-MAD, 64 runs (167 atoms): 2,313 to 8,141 s each on 4 vCPUs (AMD EPYC, Intel Xeon).", "r²SCAN relaxation, 128 runs (167 atoms): 123 to 738 s each on 16 vCPUs (AMD EPYC, Intel Xeon).", "HSE06 single point, 4 runs (167 atoms): 659 to 696 s each on 16 vCPUs (AMD EPYC)."]}